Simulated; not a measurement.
{"material": "amorphous Si₅₅Al₃₄Mg₁₁ oxide", "nominal_atomic_percent": {"Al": 12.5, "Mg": 4.04, "O": 63.24, "Si": 20.22}, "how_its_cells_were_made": "The learned potential PET-MAD-S 1.6 cooled 6 melts of about 99 atoms (starting temperature 4000 to 4200 K) at 88 to 93 K/ps, with its pressure corrected to DFT's, to 45% of their starting temperature, and then to 300 K in a few ps. VASP, in r²SCAN+rVV10 without spin, then relaxed each glass's atoms and volume at 0 K. Springs kept the hot anions from pairing. So fast a quench leaves more disorder than a real glass has, and the composition may really crystallise or unmix.", "cell": "Number 1 of 6. One cell's values scatter about the glass's.", "atoms_in_the_cell": {"Al": 12, "Mg": 4, "O": 62, "Si": 20}, "structure": {"method": "A learned potential's quench, last relaxed in r²SCAN+rVV10 by our DFT code.", "cubic_cell_side_angstrom": 10.806, "positions_angstrom": {"Al": [[5.44, 6.81, 2.68], [4.26, 9.52, 4.18], [7.01, 3.99, 8.78], [1.98, 5.9, 2.9], [5.65, 0.73, 5.98], [1.19, 5.32, 7.2], [9.38, 9.52, 1.59], [1.88, 1.67, 0.39], [6.13, 9.05, 1.61], [6.38, 6.81, 10.21], [9.32, 2.28, 1.56], [1.22, 8.52, 7.52]], "Mg": [[4.13, 3.82, 6.54], [10.08, 4.47, 4.22], [0.6, 9.68, 10.28], [7.58, 9.85, 4.18]], "O": [[7.19, 10.51, 9.45], [1.98, 6.97, 6.99], [2.46, 4.17, 7.66], [2.57, 9.91, 3.05], [8.79, 0.42, 4.67], [2.29, 5.96, 10.22], [6.21, 4.87, 2.03], [9.57, 0.57, 2.12], [5.21, 6.79, 8.91], [10.17, 2.66, 0.08], [4.12, 10.28, 9.13], [4.06, 5.69, 2.8], [8.85, 9.28, 7.94], [5.64, 4.5, 7.75], [10.68, 6.46, 0.34], [2.12, 7.44, 2.11], [6.0, 7.32, 1.04], [9.8, 2.68, 3.33], [8.46, 5.47, 5.32], [8.7, 5.39, 1.65], [7.64, 7.87, 9.8], [3.48, 1.13, 0.23], [9.5, 7.87, 2.24], [2.15, 6.13, 4.63], [9.12, 1.23, 8.76], [0.41, 2.66, 8.36], [0.77, 0.8, 10.07], [2.12, 3.26, 10.2], [6.61, 6.77, 6.66], [4.23, 4.38, 0.45], [8.28, 8.23, 5.41], [4.19, 5.99, 6.37], [6.98, 0.86, 7.07], [3.26, 1.08, 4.11], [0.5, 9.53, 1.48], [5.74, 10.39, 4.63], [1.55, 1.55, 2.06], [0.3, 5.5, 8.68], [10.79, 8.69, 6.32], [7.65, 9.58, 2.22], [3.55, 8.38, 5.31], [2.01, 4.55, 1.7], [0.58, 0.6, 4.2], [0.09, 5.72, 2.96], [10.65, 4.77, 6.19], [5.17, 2.36, 5.39], [7.05, 5.05, 10.33], [2.95, 1.7, 8.17], [6.81, 2.37, 9.23], [1.91, 10.05, 7.79], [7.78, 2.97, 1.22], [4.5, 2.97, 2.81], [4.17, 0.07, 6.59], [2.73, 9.42, 0.39], [0.83, 8.02, 9.21], [9.4, 9.62, 10.57], [3.0, 3.6, 4.96], [6.6, 6.76, 3.96], [4.97, 8.53, 2.9], [8.42, 4.34, 7.83], [9.28, 6.81, 7.33], [5.32, 10.14, 0.64]], "Si": [[3.28, 0.09, 7.89], [9.97, 6.43, 1.81], [3.02, 6.93, 5.67], [8.24, 9.29, 9.46], [7.49, 4.52, 1.07], [10.39, 1.84, 9.51], [9.21, 5.28, 6.84], [9.87, 1.04, 3.73], [3.97, 10.46, 10.72], [0.78, 6.5, 9.83], [1.98, 2.91, 8.54], [4.65, 4.36, 2.04], [5.4, 6.1, 7.49], [1.97, 8.97, 1.79], [1.92, 0.65, 3.31], [7.44, 6.78, 5.27], [3.96, 2.55, 4.3], [7.47, 1.06, 8.58], [9.31, 8.33, 6.74], [2.64, 4.63, 0.25]]}}, "density": {"method": "The volume that VASP's r²SCAN+rVV10 gave after the learned potential's quench.", "known_error": "It was 4% from the measured density (root mean square) in 45 oxide glasses and dense films.", "g_per_cm3": 2.6}, "thermal_conductivity": {"method": "Calculated by the harmonic theory of Allen and Feldman, in r²SCAN+rVV10 without spin, by our plane-wave PAW DFT code. That relaxed the cell's atoms again at its volume, to 0.003 eV/Å, and found its force constants by perturbation theory, at 500 eV and Γ. They were interpolated to 4×4×4 wavevectors, with the long-ranged forces of the Born charges. A mode's diffusivity sums its couplings to the others by the heat flux, and we gave that sum's delta function a Gaussian's standard deviation of 1.5 meV, which is four spacings of the lower half of the modes. The modes have Bose–Einstein statistics, and the structure is frozen at every temperature. Anharmonicity, the long free paths of sound waves, any electrons' heat and a film's interfaces are left out.", "known_error": "It usually reads low, and it failed its check on films. For about 55 bulk oxide glasses at room temperature, it gave a median 0.8 of the measured value, and 0.65 to 1.1 for eight in ten. About a quarter of those were measured as diffusivities, which we multiplied by our own heat capacities. For 19 oxide and nitride films the median was 0.8 too, but that range was 0.5 to 1.6, and it predicted the changes between one laboratory's films no better than assuming none. In–Zn and In–Ga–Zn oxides read 0.45 to 0.75, and no oxide of Hf or Zr could be checked. Other temperatures are nearly unchecked, and the cold values can be much lower still, as Si₃N₄'s was at 100 K.", "at_300_k_w_per_m_k": 1.0, "along_x_y_and_z_at_300_k_w_per_m_k": [1.03, 0.974, 1.01], "by_temperature_w_per_m_k": {"100 K": 0.471, "150 K": 0.676, "200 K": 0.822, "250 K": 0.926, "300 K": 1.0, "400 K": 1.11, "500 K": 1.17, "600 K": 1.21}}, "dielectric_response": {"method": "Perturbation theory in r²SCAN+rVV10 by our DFT code, on a shifted 2×2×2 mesh, with the ions' part from the harmonic modes at Γ. One soft mode can dominate that part in a cell.", "known_error": "These weren't themselves checked against measurements. In 356 oxide cells both constants were a median 2% above those of a method in VASP, whose static constant erred by about 25% against measured oxides. That one was 1.6 to 1.8 times too high for five of nine films with much La or Zr, and only 0.4 to 0.6 of the four highest measured constants, those of Nb₂O₅, SrTa₂O₆, LaLuO₃ and a bismuth borate.", "electronic_dielectric_constant": 2.42, "static_dielectric_constant": 5.93, "mean_born_charges_e": {"Al": 2.75, "Mg": 2.03, "O": -1.67, "Si": 3.12}}, "run_times": ["r²SCAN+rVV10 relaxation, perturbation theory with a field and Allen–Feldman sums in our DFT code (98 atoms): 344 s on 16 vCPUs (AMD EPYC)."]}